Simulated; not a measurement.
{"material": "an amorphous solid of 69.1% In₂O₃, 14.1% SnO₂, 16.7% ZnO by moles", "nominal_atomic_percent": {"In": 32.8, "O": 59.88, "Sn": 3.36, "Zn": 3.97}, "how_its_cells_were_made": "The learned potential PET-MAD-S 1.6 cooled 6 melts of about 99 atoms (starting temperature 3000 to 3700 K) at 67 to 81 K/ps, with its pressure corrected to DFT's, to 45% of their starting temperature, and then to 300 K in a few ps. VASP, in r²SCAN+rVV10 without spin, then relaxed each glass's atoms and volume at 0 K. Springs kept the hot anions from pairing. So fast a quench leaves more disorder than a real glass has, and the composition may really crystallise or unmix.", "cell": "Number 6 of 6. One cell's values scatter about the glass's.", "atoms_in_the_cell": {"In": 32, "O": 60, "Sn": 4, "Zn": 4}, "structure": {"method": "A learned potential's quench, last relaxed in r²SCAN+rVV10 by our DFT code.", "cubic_cell_side_angstrom": 10.935, "positions_angstrom": {"In": [[4.06, 0.53, 5.79], [7.85, 6.03, 2.57], [3.76, 10.69, 10.4], [1.21, 1.16, 8.91], [1.41, 5.45, 8.98], [5.88, 6.04, 5.09], [9.23, 9.56, 8.64], [2.47, 2.97, 0.74], [5.84, 9.0, 2.44], [1.0, 8.74, 9.45], [3.13, 7.9, 4.85], [8.78, 9.27, 0.97], [3.34, 4.31, 5.52], [9.24, 4.57, 9.01], [6.65, 7.86, 9.72], [3.92, 8.49, 7.83], [6.4, 5.33, 8.01], [1.02, 10.42, 6.03], [10.29, 8.33, 3.68], [3.29, 10.78, 2.67], [9.25, 1.41, 9.78], [0.72, 5.23, 3.68], [0.87, 1.85, 3.76], [0.53, 7.17, 6.48], [7.06, 8.75, 5.88], [6.36, 3.24, 0.26], [10.56, 6.56, 0.73], [3.89, 3.07, 8.62], [8.97, 2.01, 6.42], [2.49, 7.82, 1.39], [8.95, 0.28, 3.65], [4.68, 5.16, 2.11]], "O": [[4.85, 10.52, 1.19], [7.66, 1.55, 4.8], [6.88, 8.25, 0.73], [5.09, 0.06, 3.83], [8.19, 10.66, 10.46], [7.49, 4.82, 4.3], [4.5, 2.54, 4.78], [1.67, 1.31, 6.93], [2.5, 10.02, 8.89], [10.15, 6.38, 4.83], [10.73, 4.81, 10.47], [2.92, 1.68, 10.01], [10.02, 1.95, 2.62], [7.77, 6.03, 9.42], [7.54, 6.59, 6.43], [6.57, 5.08, 1.31], [5.43, 4.16, 9.52], [4.14, 6.71, 0.88], [0.98, 8.64, 4.9], [4.4, 3.26, 1.39], [9.91, 8.23, 10.31], [5.19, 9.67, 9.19], [8.77, 9.33, 4.82], [9.68, 5.02, 2.15], [8.54, 3.16, 10.73], [2.8, 4.42, 10.11], [9.19, 7.54, 2.08], [10.35, 2.53, 8.26], [0.16, 1.91, 0.03], [10.59, 5.62, 7.67], [4.68, 1.45, 7.61], [1.59, 3.55, 4.68], [10.77, 10.7, 9.57], [2.0, 1.31, 1.97], [8.22, 0.74, 7.95], [6.84, 2.06, 1.96], [2.12, 9.8, 0.76], [10.06, 3.59, 5.52], [7.51, 10.35, 2.34], [4.14, 5.62, 3.98], [5.96, 10.48, 6.42], [2.01, 6.15, 5.3], [0.91, 7.01, 2.49], [8.03, 3.97, 7.33], [3.07, 9.59, 6.24], [10.42, 0.79, 5.19], [5.01, 6.91, 8.83], [2.27, 0.4, 4.45], [6.59, 7.48, 3.64], [10.88, 9.02, 7.44], [1.44, 7.05, 10.63], [4.99, 7.77, 5.98], [3.68, 8.67, 2.99], [5.07, 4.74, 6.58], [10.36, 10.07, 2.29], [1.1, 3.96, 1.96], [2.07, 7.28, 8.02], [2.34, 4.01, 7.48], [6.02, 1.34, 10.06], [7.43, 8.92, 8.06]], "Sn": [[6.23, 0.27, 8.28], [6.02, 1.86, 3.73], [10.2, 3.36, 1.17], [8.84, 5.14, 5.79]], "Zn": [[6.66, 0.41, 0.78], [0.76, 3.13, 6.62], [0.57, 0.19, 1.09], [4.25, 5.74, 10.17]]}}, "density": {"method": "The volume that VASP's r²SCAN+rVV10 gave after the learned potential's quench.", "known_error": "It was 4% from the measured density (root mean square) in 45 oxide glasses and dense films.", "g_per_cm3": 6.82}, "thermal_conductivity": {"method": "Calculated by the harmonic theory of Allen and Feldman, in r²SCAN+rVV10 without spin, by our plane-wave PAW DFT code. That relaxed the cell's atoms again at its volume, to 0.003 eV/Å, and found its force constants by perturbation theory, at 500 eV and Γ. They were interpolated to 4×4×4 wavevectors, with the long-ranged forces of the Born charges. A mode's diffusivity sums its couplings to the others by the heat flux, and we gave that sum's delta function a Gaussian's standard deviation of 0.98 meV, which is four spacings of the lower half of the modes. The modes have Bose–Einstein statistics, and the structure is frozen at every temperature. Anharmonicity, the long free paths of sound waves, any electrons' heat and a film's interfaces are left out.", "known_error": "It usually reads low, and it failed its check on films. For about 55 bulk oxide glasses at room temperature, it gave a median 0.8 of the measured value, and 0.65 to 1.1 for eight in ten. About a quarter of those were measured as diffusivities, which we multiplied by our own heat capacities. For 19 oxide and nitride films the median was 0.8 too, but that range was 0.5 to 1.6, and it predicted the changes between one laboratory's films no better than assuming none. In–Zn and In–Ga–Zn oxides read 0.45 to 0.75, and no oxide of Hf or Zr could be checked. Other temperatures are nearly unchecked, and the cold values can be much lower still, as Si₃N₄'s was at 100 K.", "at_300_k_w_per_m_k": 0.818, "along_x_y_and_z_at_300_k_w_per_m_k": [0.835, 0.816, 0.805], "by_temperature_w_per_m_k": {"100 K": 0.456, "150 K": 0.603, "200 K": 0.704, "250 K": 0.772, "300 K": 0.818, "400 K": 0.873, "500 K": 0.903, "600 K": 0.92}}, "dielectric_response": {"method": "Perturbation theory in r²SCAN+rVV10 by our DFT code, on a shifted 2×2×2 mesh, with the ions' part from the harmonic modes at Γ. One soft mode can dominate that part in a cell.", "known_error": "These weren't themselves checked against measurements. In 356 oxide cells both constants were a median 2% above those of a method in VASP, whose static constant erred by about 25% against measured oxides. That one was 1.6 to 1.8 times too high for five of nine films with much La or Zr, and only 0.4 to 0.6 of the four highest measured constants, those of Nb₂O₅, SrTa₂O₆, LaLuO₃ and a bismuth borate.", "electronic_dielectric_constant": 4.52, "static_dielectric_constant": 16.6, "mean_born_charges_e": {"In": 3.29, "O": -2.16, "Sn": 3.91, "Zn": 2.19}}, "run_times": ["r²SCAN+rVV10 relaxation, perturbation theory with a field and Allen–Feldman sums in our DFT code (100 atoms): 767 s on 16 vCPUs (AMD EPYC)."]}